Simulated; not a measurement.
{"formula": "NiRhZnIn", "space_group": "F-43m", "property": "magnetic ground state among collinear orders", "method": {"name": "r²SCAN", "program": "dft", "known_error": "On metals of V to Ni other than oxides and halides in our tests, it told rightly whether a magnet has a net moment or is an antiferromagnet in 82 of 96, made strong magnets' net moments 14% too large on average, and gave moments to 13 of 22 that have no magnetic order. Its competing phases and elements may have used any of our builds. Put on one zero, their energies agreed within 0.13 meV per atom in nine of ten, but about one magnetic run in fifty ended in another state."}, "notes": ["The moments are spins alone, and a site's is that within a sphere whose radius is about 0.4 of its atom's shortest bond.", "The polarisation is averaged over about 0.1 eV.", "Moments that are too large can reverse the polarisation's sign, as they do in iron.", "In our tests r²SCAN made most magnetic metals' net moments too large, a few by over half. A weak moment can be several times too large, and even a large one may not be real."], "caution": "Some of these results are doubtful; see the notes after them.", "structure": {"cell": {"a": 6.111}, "sites": [["Ni", "4a", 0, 0, 0], ["Rh", "4b", 0.5, 0.5, 0.5], ["Zn", "4c", 0.25, 0.25, 0.25], ["In", "4d", 0.75, 0.75, 0.75]], "relaxed_in": "r²SCAN", "starting_structure": "a calculated one from the Open Quantum Materials Database"}, "values": {"magnetic_order": "ferromagnetic", "kind_of_order_is_decided_in_this_method": false, "net_moment_μB_per_formula_unit": 0.22, "magnetisation_T": 0.045, "site_moments_μB": {"Ni": 0.15, "Rh": 0.08}, "spin_polarisation_at_fermi_level_percent": 18, "list_of_orders": [{"order": "parallel spins", "energy_meV_per_magnetic_atom": 0}, {"order": "no moments", "energy_meV_per_magnetic_atom": 4.5}]}, "ground_state": {"method": "r²SCAN", "program": "dft", "energy_above_hull_meV_per_atom": 75}, "notes_on_the_results": {"notes": ["By their coarse meshes of k-points, the list's energies can be several meV off.", "The magnetic order is undecided, since the lowest states are too close to rank with confidence. The values are for one of them. DFT often gives a metal weak moments that the real one lacks, so this one's may not be real.", "No state is clearly lower than this one, of those found from four collinear starts. The list's distances and energies, per Ni or Rh atom, are from rougher runs with fewer k-points, on the structure relaxed from parallel spins. With the two compared states relaxed and with the full k-points, the best other state lies 0.6 meV per Ni or Rh atom higher. One rougher run, whose opposed spins are slight within the atomic spheres, ended 3.8 meV per Ni or Rh atom above parallel spins, and isn't counted among the other states."]}}